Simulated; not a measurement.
{"formula": "BaIrAs", "space_group": "P2_13", "property": "orbital make-up of the electronic states", "method": {"name": "r²SCAN+rVV10, with Löwdin's projections of the states", "program": "our DFT code", "known_error": "In our tests on 61 crystals, our DFT code and VASP agreed within 0.05 eV on a centre and 1 point on a share nine times in ten, but another choice of orbitals often changes a share by 10 to 60% of itself, and typically moves a centre by 0.1 eV, or by 0.3 for an early metal's d and 0.7 for a metal's p."}, "notes": ["Our DFT code projects the states on free atoms' orbitals, made orthogonal by Löwdin's method, and our own script averages over energy, so counts and shares are approximate.", "A shell's centre is the mean energy of the middle 80% of its filled states, over all its element's atoms, and its marks are the means around their 10% and 90% points. Its count includes its share of the bonds, so a formally empty shell has one too.", "Energies are from the Fermi level, and states are counted down to −12 eV, or −17 for Ba 5p, As 4s and As 4p. A shell may have gaps between its marks, so its centre is a mean and needn't be a level. Weight in a distant band can pull a mark far out, and the centre too.", "Densities of states are of both spins, and are converged to about 5%, except beside narrow peaks and in dips. Those at the Fermi level are averaged over about 0.1 eV, so beside a steep edge they take in its tail.", "The rest of the states lies in shells that aren't named, such as most elements' outer s, or in no orbital, as between the atoms. Most metals' empty p shells aren't projected on, so their neighbours' counts and shares take in part of that weight.", "The empty d shell of Ba is projected on for the shares, and not for the counts.", "The d shell of Ba is wide enough to take in part of the neighbours' states, so its weight at the Fermi level can be too high.", "These states are calculated without spin–orbit coupling, which would split Ba 5p and Ir 5d."], "values": {"filled_shells": {"Ba 5p": {"electrons_per_atom": 6.0, "centre_eV": -13.45, "lower_mark_eV": -13.9, "upper_mark_eV": -12.6}, "Ir 5d": {"electrons_per_atom": 8.4, "centre_eV": -2.38, "lower_mark_eV": -4.7, "upper_mark_eV": -1.0}, "As 4s": {"electrons_per_atom": 1.7, "centre_eV": -11.48, "lower_mark_eV": -12.9, "upper_mark_eV": -7.7}, "As 4p": {"electrons_per_atom": 3.9, "centre_eV": -3.8, "lower_mark_eV": -5.6, "upper_mark_eV": -0.8}}, "states_at_the_fermi_level_per_eV_per_atom": 0.26, "mean_states_per_eV_per_atom_in_ranges_from_the_fermi_level": {"−1.5 to 0 eV": 0.62, "−0.3 to 0 eV": 0.33, "0 to 0.3 eV": 0.19, "0 to 1.5 eV": 0.34}, "shares_at_the_fermi_level_percent": {"Ir 5d": 39, "As 4p": 28, "Ba 5d": 23, "As 4s": 1, "the rest": 9}, "states_at_the_fermi_level_per_eV_per_atom_of_its_element": {"Ba 5d": 0.18, "Ir 5d": 0.31, "As 4s": 0.01, "As 4p": 0.22}}, "structure": {"cell": {"a": 6.666}, "sites": [["Ba", "4a", 0.1166, 0.1166, 0.1166], ["Ir", "4a", 0.8433, 0.8433, 0.8433], ["As", "4a", 0.4067, 0.4067, 0.4067]], "relaxed_in": "r²SCAN+rVV10", "starting_structure": "a calculated one, made by putting other elements into a structure from the Materials Project or the Crystallography Open Database and relaxing it with the learned potential PET-OMat"}, "ground_state": {"method": "r²SCAN+rVV10", "program": "our DFT code", "energy_above_hull_meV_per_atom": 0, "magnetic_order": "none"}, "notes_on_the_results": {"notes": ["Within 1.5 eV of the Fermi level the density of states, per eV and atom and averaged over about 0.1 eV, is highest (1.37) at the lower end of that range. Within 1.5 eV of the Fermi level it is lowest (0.15) at +0.40 eV."]}, "run_times": {"this_property": ["Our DFT code, r²SCAN+rVV10 single point with density of states, 2 runs (12 atoms, 6×6×6 k-mesh, 10×10×10 k-mesh for the density of states): 29 to 42 s each on 16 vCPUs (AMD EPYC).", "Of these, the runs added for the analysis of the shells (methods run: r²SCAN+rVV10) used 7.7 vCPU-minutes.", "Of these, the runs added for the analysis of the Fermi level (methods run: r²SCAN+rVV10) used 11 vCPU-minutes.", "A calculation may also rest on runs that weren't added for it."]}}